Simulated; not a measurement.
{"formula": "SrGaAs", "space_group": "Pnma", "property": "optical response and colour of a metal", "method": {"name": "r²SCAN+rVV10", "program": "dft", "known_error": "In our tests on 21 metals, its reflectance near 633 nm missed the measured one by 4 percentage points in the median, but by 19 to 28 in copper, TiN and AuAl₂, and in an earlier test by 38 in VN."}, "notes": ["The spectrum is that of independent particles, without local fields or spin–orbit coupling. The free electrons' damping isn't calculated, but taken as 0.1 eV. The transitions between bands are smeared by 0.1 eV, and their lifetimes, which would smooth peaks and dips, are left out.", "A reflectance is a flat surface's at normal incidence, and the colour is that of its mirror reflection in daylight. They and ε are means over polarisations. The film is free-standing and has that mean ε, and the sunlight is AM1.5G. The sphere is far smaller than the wavelength, and a value for a range is a mean over photon energy."], "caution": "Some of these results are doubtful; see the notes after them.", "values": {"unscreened_plasma_energy_of_free_electrons_eV": null, "polarisation_of_plasmon_and_onset": "none, as they are those of the mean ε", "lowest_plasmon_eV": null, "interband_onset_eV": null, "reflectance_percent": {"450 nm": 44, "550 nm": 41, "633 nm": 40, "650 nm": 40}, "permittivity_at_633_nm": {"ε1": 15, "ε2": 13}, "interband_ε2": {"0.5 eV": 19, "0.75 eV": 12, "1 eV": 6.0, "1.25 eV": 4.3, "1.5 eV": 5.0, "2 eV": 14, "3 eV": 16, "5 eV": 8.3}, "colour_CIELAB": {"L*": 70, "a*": 1, "b*": -3, "C*": 4}, "sunlight_absorbed_by_an_opaque_piece_percent": 59, "daylight_through_a_10_nm_film_percent": 28, "width_of_hyperbolic_range_eV": 0.0, "absorption_of_a_small_sphere_in_water_um2_per_um3": {"400 to 700 nm": 9.4, "700 to 1350 nm": 4.8}, "mean_interband_ε2_from_800_to_2500_nm": 8.6}, "structure": {"cell": {"a": 7.474, "b": 4.648, "c": 8.845}, "sites": [["Sr", "4c", 0.1279, 0.25, 0.1651], ["Ga", "4c", 0.4917, 0.25, 0.9299], ["As", "4c", 0.1611, 0.25, 0.8203]], "relaxed_in": "r²SCAN+rVV10", "starting_structure": "a calculated one from the Alexandria database"}, "ground_state": {"method": "r²SCAN+rVV10", "program": "dft", "energy_above_hull_meV_per_atom": 19, "magnetic_order": "none"}, "notes_on_the_results": {"notes": ["In this method it is a semimetal, whose few free carriers depend on how the Fermi level is smeared. Their plasma energy comes out about 1.0 eV (0.6 along a, 1.4 along b and 0.8 along c), which is too rough to count as a value, and the plasmon gets none either.", "Up to 8 eV, the mean ε₂ of the transitions between bands has a local peak of 17 at 2.9 eV. It is already over 1 at 0.3 eV, the lowest energy that is looked at, so no onset is given.", "At 633 nm, by axis, ε is 17 + 21i along a, 6.3 + 4.8i along b and 22 + 13i along c. Depending on the polarisation, it reflects 50% along a, 25% along b and 46% along c, a contrast of 25 points.", "Between 0.5 and 5 eV, a small sphere of it in water absorbs with its most prominent peak at 1.27 eV, where its cross-section for each volume is 5.7 μm² per μm³ and ε is 0.08 + 7.0i for the polarisation that absorbs most. By 5 eV that cross-section has risen further, to 60. The sphere's plasmon needs ε₁ near −3.5 and a small ε₂.", "From 2.99 eV to 5.02 eV, ε₁ is negative for one polarisation and positive for another, and that is the widest of several such stretches. But to count as hyperbolic it has to be larger in size than ε₂ in both, and no such range is 0.05 eV wide. Within that stretch it comes nearest at 3.72 eV, where ε is −3.2 + 11i along a, 3.0 + 9.9i along b and 2.4 + 15i along c.", "The remaining notes are on the crystal's structure and ground state.", "The ground state's bands, in r²SCAN+rVV10, touch or overlap only slightly, and that functional can close a real gap."]}, "run_times": {"this_property": ["r²SCAN+rVV10 single point with independent-particle optics (12 atoms, 200 k-points, 105 empty bands): 10 min on 16 vCPUs (AMD EPYC)."]}}